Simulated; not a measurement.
{"step": "TiNCl3* + H* → TiNCl2* + HCl*", "face": "TiN(100)", "about": "Part of a network of reactions for the thermal atomic layer deposition of TiN on itself. The slab was cut from the crystal at rev-vdW-DF2's lattice (a = 4.230 Å), and is 6.4 Å thick, with its lowest 50% of atoms held and N and Ti outermost. In rev-vdW-DF2 it had the lowest surface energy of 6 endings with the film's own formula, of 6 low-index faces that aren't polar, each in its smallest cell. In rev-vdW-DF2's tests of this slab with Cl, CO and an adatom, a finer k-mesh than the energies' moved an energy of adsorption by up to 0.03 eV (1.4%), a wider cell (where the site was the same) by 0.010 eV (0.5%), and more held layers by 0.12 eV (6.2%), where the percentages are of those energies' mean size. Its low work function can bring the program's warning of density in the vacuum, but 7.5 Å more vacuum moved the energies of NH₃, NH₂ and Br by under 0.001 eV (0.1% of their binding). Vibrations are taken on a rigid slab, so by the reduced mass the stretch of a bond to one of its N, other than H's, can be a quarter or more too low.", "method": "Plane-wave PAW DFT in our DFT code. rev-vdW-DF2 made the structures and vibrations, from starts that learned potentials proposed, and r²SCAN+rVV10, optB88-vdW and RPBE are single points on those structures. optB88-vdW is close kin to rev-vdW-DF2, so their agreement shows little, and RPBE has no dispersion, so it binds large fragments too weakly. A star marks what is adsorbed. Each fragment is alone in its cell on a clean face, where a film that grows is crowded and rough. Energies are electronic, with no zero-point energy unless they say so. The slab is Ti48N48, with its lowest 48 atoms held, in a cell of 1.07 nm² by 25 Å, with a dipole correction. Its k-mesh is 2×2 shifted for structures and 3×3 for energies, which are extrapolated from a Gaussian smearing of 0.2 eV. Each energy had a search for lower electronic states. rev-vdW-DF2's also tested for a magnet, and the other methods have spin only where it found one. Reactants and products are each at their lowest found, and apart, from runs that aren't among those timed here.", "search": "The learned potential PET-MAD began 36 scans and 80 guesses with the bonds half made, and refined the lowest.", "known_errors": ["Against 9 binding energies of H, O and small molecules on Ru, Rh and Ir, derived from measurements, the mean absolute error was 0.33 eV (29% of the mean size) in rev-vdW-DF2, 0.49 (43%) in r²SCAN+rVV10, 0.33 (29%) in optB88-vdW and 0.29 (25%) in RPBE. In rev-vdW-DF2, all of them were too strong. RPBE's error is mostly that of NH₃ and two alkanes, which it binds too weakly or not at all. In rev-vdW-DF2, 7 differences between them of over 0.2 eV (0.61 on average) were 25% off, and 100% had the right sign. So rev-vdW-DF2 missed our pass mark (0.2 eV and 25%, with differences under 50% off and 85% right in sign). Trends between faces are barely tested. No measured case had a halogen, a precursor or a large ligand, or was on Mo or a compound.", "In all 26 whole reactions that were checked against tabulated enthalpies (of metal halides, carbonyls and RuO₄), all four methods put the way from the gaseous precursor to the film too far uphill, by a mean 1.6 to 1.9 eV a molecule (47% to 57% of the mean size). Their spread doesn't show this error, and how it's shared among the steps is unknown.", "A random 162 steps were searched again on PET-MAD alone, about three times as hard and from another seed. In rev-vdW-DF2 its top was over 0.1 eV lower (about 14% of a typical barrier) in 24, and that much higher in 11. Only 10 of the lower ones were converged saddles that lead to the products, and those were at most 0.5 eV lower.", "As a test of the program alone, VASP made r²SCAN+rVV10 single points on the same structures for 1099 steps of smaller fragments without spin. Its barriers differed from our DFT code's by a mean 0.004 eV (0.6% of their mean size), and by at most 0.03."], "outcome": "Its barrier is unknown, which doesn't show that the step is slow. DFT converged no saddle on the lowest proposed path, and gave no sound estimate of its top.", "notes": ["HCl* has no energy, as it relaxed to Cl* + H*."], "run_times": ["a search for a fragment's poses with the learned potential PET-MAD (101 atoms): 647 s on 16 vCPUs (Intel Xeon).", "a search for a step's saddles with the learned potential PET-MAD (102 atoms): 2,623 s on 16 vCPUs (AMD EPYC).", "rev-vdW-DF2 search for a saddle and its ends in our DFT code, with the learned potential PET-MAD choosing the steps (102 atoms): 710 s on 16 vCPUs (AMD EPYC).", "rev-vdW-DF2 relaxation of a slab in our DFT code (96 atoms): 72 s on 16 vCPUs (Intel Xeon).", "rev-vdW-DF2 single point on a slab in our DFT code, with a search for lower electronic states, 2 runs (96 atoms): 50 to 317 s each on 16 vCPUs (AMD EPYC, Intel Xeon).", "r²SCAN+rVV10 single point on a slab in our DFT code, with a search for lower electronic states (96 atoms): 131 s on 16 vCPUs (AMD EPYC).", "optB88-vdW single point on a slab in our DFT code, with a search for lower electronic states (96 atoms): 105 s on 16 vCPUs (Intel Xeon).", "RPBE single point on a slab in our DFT code, with a search for lower electronic states (96 atoms): 47 s on 16 vCPUs (Intel Xeon).", "rev-vdW-DF2 relaxation of a held top in our DFT code, with the learned potential PET-MAD choosing the steps (102 atoms): 213 s on 16 vCPUs (Intel Xeon)."]}